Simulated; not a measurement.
{"formula": "AgPdRhO4", "space_group": "Imma", "property": "orbital make-up of the electronic states", "method": {"name": "r²SCAN, with Löwdin's projections of the states", "program": "our DFT code", "known_error": "In our tests on 61 crystals, our DFT code and VASP agreed within 0.05 eV on a centre and 1 point on a share nine times in ten, but another choice of orbitals often changes a share by 10 to 60% of itself, and typically moves a centre by 0.1 eV, or by 0.3 for an early metal's d and 0.7 for a metal's p."}, "notes": ["Our DFT code projects the states on free atoms' orbitals, made orthogonal by Löwdin's method, and our own script averages over energy, so counts and shares are approximate.", "A shell's centre is the mean energy of the middle 80% of its filled states, over all its element's atoms, and its marks are the means around their 10% and 90% points. Its count includes its share of the bonds, so a formally empty shell has one too.", "What a shell has below the lowest energy that is counted, as in the 2s bands of N, O and F, is left out, so its count can be short.", "Energies are from the valence-band top, and states are counted down to −12 eV. A shell may have gaps between its marks, so its centre is a mean and needn't be a level. Weight in a distant band can pull a mark far out, and the centre too.", "The shares of the highest filled and the lowest empty state are means over any states that are degenerate with them. Those within 0.3 eV can differ, since a flatter band nearby can outweigh that state.", "The rest of the states lies in shells that aren't named, such as most elements' outer s, or in no orbital, as between the atoms. Most metals' empty p shells aren't projected on, so their neighbours' counts and shares take in part of that weight.", "The remaining notes are on the crystal's structure and ground state.", "r²SCAN puts Cu's and Ag's filled d levels too high, so such a compound's gap is typically 0.8 to 1.5 eV too narrow, and can close."], "values": {"filled_shells": {"Ag 4d": {"electrons_per_atom": 9.8, "centre_eV": -2.48, "lower_mark_eV": -4.9, "upper_mark_eV": -1.1}, "Pd 4d": {"electrons_per_atom": 8.0, "centre_eV": -4.23, "lower_mark_eV": -7.1, "upper_mark_eV": -1.8}, "Rh 4d": {"electrons_per_atom": 7.2, "centre_eV": -2.44, "lower_mark_eV": -6.5, "upper_mark_eV": -0.4}, "O 2p": {"electrons_per_atom": 4.9, "centre_eV": -4.71, "lower_mark_eV": -6.9, "upper_mark_eV": -1.3}}, "shares_within_0.3_eV_of_the_valence_band_top_percent": {"Rh 4d": 47, "O 2p": 32, "Ag 4d": 12, "Pd 4d": 4, "the rest": 5}, "shares_within_0.3_eV_of_the_conduction_band_bottom_percent": {"Pd 4d": 39, "O 2p": 35, "Rh 4d": 9, "Ag 4d": 4, "the rest": 13}, "shares_of_the_highest_filled_state_percent": {"Rh 4d": 48, "O 2p": 35, "Ag 4d": 12, "Pd 4d": 1, "the rest": 5}, "shares_of_the_lowest_empty_state_percent": {"Pd 4d": 45, "O 2p": 30, "Ag 4d": 7, "the rest": 18}}, "structure": {"cell": {"a": 6.246, "b": 6.291, "c": 8.769}, "sites": [["Ag", "4e", 0, 0.25, 0.6283], ["Pd", "4a", 0, 0, 0], ["Rh", "4c", 0.25, 0.25, 0.25], ["O", "8h", 0, 0.0427, 0.2299], ["O", "8i", 0.2096, 0.25, 0.0187]], "relaxed_in": "r²SCAN", "starting_structure": "a calculated one from the Alexandria database"}, "ground_state": {"method": "r²SCAN", "program": "our DFT code", "energy_above_hull_meV_per_atom": 43, "magnetic_order": "none"}, "run_times": {"this_property": ["Our DFT code, r²SCAN single point with density of states (14 atoms, 7×7×7 k-mesh, 13×13×13 k-mesh for the density of states): 33 s on 16 vCPUs (AMD EPYC)."]}}